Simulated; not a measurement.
{"formula": "Rh3IrGa4", "space_group": "P4/mmm", "property": "orbital make-up of the electronic states", "method": {"name": "r²SCAN, with Löwdin's projections of the states", "program": "our DFT code", "known_error": "In our tests on 61 crystals, our DFT code and VASP agreed within 0.05 eV on a centre and 1 point on a share nine times in ten, but another choice of orbitals often changes a share by 10 to 60% of itself, and typically moves a centre by 0.1 eV, or by 0.3 for an early metal's d and 0.7 for a metal's p."}, "notes": ["Our DFT code projects the states on free atoms' orbitals, made orthogonal by Löwdin's method, and our own script averages over energy, so counts and shares are approximate.", "A shell's centre is the mean energy of the middle 80% of its filled states, over all its element's atoms, and its marks are the means around their 10% and 90% points. Its count includes its share of the bonds, so a formally empty shell has one too.", "Energies are from the Fermi level, and states are counted down to −12 eV, or −17 for Ga 4s and Ga 4p. A shell may have gaps between its marks, so its centre is a mean and needn't be a level. Weight in a distant band can pull a mark far out, and the centre too.", "Densities of states are of both spins, and are converged to about 5%, except beside narrow peaks and in dips. Those at the Fermi level are averaged over about 0.1 eV, so beside a steep edge they take in its tail.", "The rest of the states lies in shells that aren't named, such as most elements' outer s, or in no orbital, as between the atoms. Most metals' empty p shells aren't projected on, so their neighbours' counts and shares take in part of that weight.", "These states are calculated without spin–orbit coupling, which would split Ir 5d."], "structure": {"cell": {"a": 4.261, "c": 5.999}, "sites": [["Rh", "1a", 0, 0, 0], ["Rh", "1b", 0, 0, 0.5], ["Rh", "1c", 0.5, 0.5, 0], ["Ir", "1d", 0.5, 0.5, 0.5], ["Ga", "4i", 0, 0.5, 0.2483]], "relaxed_in": "r²SCAN", "starting_structure": "a calculated one from the Alexandria database"}, "values": {"filled_shells": {"Rh 4d": {"electrons_per_atom": 8.4, "centre_eV": -3.3, "lower_mark_eV": -5.9, "upper_mark_eV": -1.7}, "Ir 5d": {"electrons_per_atom": 8.1, "centre_eV": -3.63, "lower_mark_eV": -6.4, "upper_mark_eV": -1.7}, "Ga 4s": {"electrons_per_atom": 1.0, "centre_eV": -8.44, "lower_mark_eV": -10.8, "upper_mark_eV": -4.7}, "Ga 4p": {"electrons_per_atom": 2.1, "centre_eV": -5.17, "lower_mark_eV": -9.2, "upper_mark_eV": -2.0}}, "states_at_the_fermi_level_per_eV_per_atom": 0.37, "mean_states_per_eV_per_atom_in_ranges_from_the_fermi_level": {"−1.5 to 0 eV": 0.23, "−0.3 to 0 eV": 0.25, "0 to 0.3 eV": 0.54, "0 to 1.5 eV": 0.47}, "shares_at_the_fermi_level_percent": {"Rh 4d": 55, "Ga 4p": 19, "Ir 5d": 12, "Ga 4s": 8, "the rest": 6}, "states_at_the_fermi_level_per_eV_per_atom_of_its_element": {"Rh 4d": 0.55, "Ir 5d": 0.36, "Ga 4s": 0.06, "Ga 4p": 0.15}}, "ground_state": {"method": "r²SCAN", "program": "our DFT code", "energy_above_hull_meV_per_atom": 0, "magnetic_order": "none"}, "notes_on_the_results": {"notes": ["Within 1.5 eV of the Fermi level the density of states, per eV and atom and averaged over about 0.1 eV, is highest (0.67) at +0.45 eV. It stays above half of that from −0.03 to +1.38 eV. Within 1.5 eV of the Fermi level it is lowest (0.16) at −0.40 eV."]}, "run_times": {"this_property": ["Our DFT code, r²SCAN single point with density of states (8 atoms, 384 k-points, 2,816-point k-mesh for the density of states): 13 s on 16 vCPUs (AMD EPYC)."]}}